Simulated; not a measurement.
{"formula": "C5H12F5N2P", "space_group": "Cc", "property": "relaxed structure and formation energy", "method": {"name": "r²SCAN+rVV10", "program": "dft", "known_error": "On molecular and organic crystals with hydrogen in our tests, none with a Hubbard U, it put 14 formation energies 0.1 eV per atom below their measured enthalpies, and made volumes 5% too small, on average. Its competing phases and elements may have used any of our builds. Put on one zero, their energies agreed within 0.13 meV per atom in nine of ten, but about one magnetic run in fifty ended in another state."}, "notes": ["The hull is built from a list of measured and predicted phases of these elements, in the same method. Most of those were relaxed by a learned potential and then loosely by DFT, which in a few left the potential's cell as it was.", "The formation energy leaves out zero-point energy, which matters with so much hydrogen.", "The cohesive energy is relative to free atoms, and not to free molecules.", "An organic compound can lie far above the hull and still keep, since its bonds change only over high barriers.", "The groups are judged by their atoms' distances, and leave out bonds to metals.", "A label such as C1 counts that element's sites, in the structure's order.", "The formation energy is relative to graphite, H₂ molecules, black P (measured enthalpies usually start from red P or else from white P, which lies higher), N₂ molecules and F₂ molecules.", "Our list of phases has no other structure of this formula, so none was compared.", "In a crystal of molecules, the gap in r²SCAN+rVV10 was typically 35 to 45% narrower than by G₀W₀ in our tests."], "structure": {"cell": {"a": 5.974, "b": 13.59, "c": 10.386, "beta": 98.15}, "sites": [["C", "4a", 0, 0.0371, 0], ["C", "4a", 0.0727, 0.2048, 0.9267], ["C", "4a", 0.145, 0.3852, 0.4023], ["C", "4a", 0.2167, 0.448, 0.8425], ["C", "4a", 0.2424, 0.1547, 0.1416], ["H", "4a", -0.0219, 0.4162, 0.4077], ["H", "4a", 0.0031, 0.1771, 0.8316], ["H", "4a", 0.0694, 0.419, 0.881], ["H", "4a", 0.1407, 0.3514, 0.3066], ["H", "4a", 0.1742, 0.2235, 0.174], ["H", "4a", 0.1638, 0.4749, 0.7439], ["H", "4a", 0.1854, 0.3304, 0.4781], ["H", "4a", 0.2425, 0.2328, 0.922], ["H", "4a", 0.2441, 0.1002, 0.2171], ["H", "4a", 0.3433, 0.3915, 0.8406], ["H", "4a", 0.4136, 0.1691, 0.1211], ["H", "4a", 0.4707, 0.235, 0.4562], ["P", "4a", 0.1405, 0.0801, 0.5786], ["N", "4a", 0.0971, 0.1253, 0.0228], ["N", "4a", 0.3044, 0.4674, 0.4206], ["F", "4a", 0.1194, 0.0384, 0.7233], ["F", "4a", 0.1657, 0.1241, 0.4351], ["F", "4a", 0.2584, 0.1795, 0.6433], ["F", "4a", 0.3882, 0.0302, 0.5842], ["F", "4a", 0.3951, 0.3685, 0.0744]], "relaxed_in": "r²SCAN+rVV10", "before_relaxation": {"source": "a measured one from the Crystallography Open Database", "space_group": "Cc", "cell": {"a": 6.181, "b": 13.815, "c": 10.725, "beta": 99.38}, "sites": [["C", "4a", 0, 0.0372, 0], ["C", "4a", 0.0667, 0.2019, 0.9266], ["C", "4a", 0.1518, 0.387, 0.4064], ["C", "4a", 0.2257, 0.4487, 0.8445], ["C", "4a", 0.2304, 0.1559, 0.14], ["H", "4a", 0.0105, 0.414, 0.4147], ["H", "4a", 0.0305, 0.1745, 0.8474], ["H", "4a", 0.1205, 0.4209, 0.8847], ["H", "4a", 0.1375, 0.353, 0.3287], ["H", "4a", 0.1665, 0.2139, 0.1707], ["H", "4a", 0.1895, 0.4721, 0.7637], ["H", "4a", 0.1955, 0.3381, 0.4807], ["H", "4a", 0.2185, 0.2292, 0.9267], ["H", "4a", 0.2315, 0.1125, 0.2017], ["H", "4a", 0.3335, 0.4, 0.8397], ["H", "4a", 0.3815, 0.1617, 0.1287], ["H", "4a", 0.4755, 0.2438, 0.4448], ["P", "4a", 0.1418, 0.0771, 0.577], ["N", "4a", 0.0897, 0.1252, 0.0228], ["N", "4a", 0.3102, 0.4674, 0.4213], ["F", "4a", 0.1172, 0.0368, 0.7151], ["F", "4a", 0.1686, 0.1179, 0.4391], ["F", "4a", 0.2602, 0.173, 0.6407], ["F", "4a", 0.3768, 0.0253, 0.5865], ["F", "4a", 0.4084, 0.3703, 0.0688]]}}, "values": {"formation_energy_eV_per_atom": -0.792, "energy_above_hull_meV_per_atom": 154, "cohesive_energy_eV_per_atom": 4.16, "band_gap_eV": 3.89, "gap_is_direct": false, "least_direct_gap_eV": 3.97, "density_g_per_cm3": 1.8, "volume_Å3_per_atom": 8.35, "magnetic_order": "none", "covalent_groups_of_non_metals_per_formula_unit": {"C5H12F5N2P": 1}, "dimensions_of_bonding": 0, "is_polar": true, "nearest_neighbours_Å": {"C–H": 1.08, "C–N": 1.33, "P–F": 1.62}, "neighbours": {"C1": "2 N at 1.33 and 1.34 Å (118° apart) and 1 P at 1.93 Å", "C2, C3, C4 and C5": "3 H at 1.08 to 1.09 Å and 1 N at 1.46 Å", "H1, H2, H3, H4, H5, H6, H7, H8, H9, H10, H11 and H12": "1 C at 1.08 to 1.09 Å", "P": "5 F (3 at 1.62 and 2 at 1.63 Å) and 1 C at 1.93 Å", "N1 and N2": "3 C at 1.33 to 1.46 Å", "F1, F2, F3, F4 and F5": "1 P at 1.62 to 1.63 Å"}, "lowest_mixture_of_other_formulas": [{"formula": "PNH3F5", "space_group": "P2_1/c", "share_of_atoms": 0.333, "formation_energy_eV_per_atom": -1.989, "structure_is_from": "the Materials Project"}, {"formula": "CH4", "space_group": "I-43m", "share_of_atoms": 0.3, "formation_energy_eV_per_atom": -0.258, "structure_is_from": "the Materials Project"}, {"formula": "NH4F", "space_group": "P-43m", "share_of_atoms": 0.2, "formation_energy_eV_per_atom": -0.962, "structure_is_from": "our own calculations"}, {"formula": "C", "share_of_atoms": 0.14}, {"formula": "PN2H", "space_group": "P2_12_12_1", "share_of_atoms": 0.027, "formation_energy_eV_per_atom": -0.521, "structure_is_from": "the Materials Project"}], "energy_above_that_mixture_meV_per_atom": 154}, "measured": ["Measured at 173 K: a = 6.181 Å, b = 13.815 Å, c = 10.725 Å and β = 99.38° (Organometallics, 2012; COD 4067986). The relaxed volume is 7.6% smaller. In the measured cell, the relaxed fractional coordinates put every atom but H within 0.11 Å of its measured place, and every H within 0.32 Å. A measured place of H is often rough, above all where it was found with X-rays, which hardly see H and put it too near the atom that it is bonded to.", "Measured: volume 9.04 Å³/atom (173 K, diffraction)."], "notes_on_the_results": {"notes": ["DFT reaches this structure both by itself and after a learned potential has taken the relaxation's first steps. No distortion of lower symmetry was looked for, except any that an order of spins or orbitals brings, so the crystal may be unstable against one.", "Its volume ends 8% smaller than in the measured structure from which it began. The calculation leaves out thermal and zero-point expansion.", "The strongest bonds, judged by their lengths, form separate C₅H₁₂PN₂F₅ groups, and the shortest contact between those is H–H at 2.24 Å. Between atoms other than H it is N–F at 2.97 Å.", "The NH₄F in the mixture lies 11 meV per atom below a measured form, which is in space group P6_3mc (COD 2107259).", "The relaxed crystal is itself among the listed phases, and the Materials Project or the COD lists a sample in its space group.", "No moments survive from a start with parallel spins.", "The band gap is indirect, from Γ to a point near k = (0.46, 0, 0.02). The least direct gap lies at a point near k = (0.29, 0, 0.08). Here k is in the reciprocal axes of the conventional cell."]}, "run_times": {"relaxation_and_ground_state": ["The learned potential PET-MAD, first guess at the structure, which DFT may not use (50 atoms): 32 s on 4 vCPUs (AMD EPYC).", "r²SCAN+rVV10 single point, 2 runs (50 atoms, 24 k-points, spin-polarised): 14 to 23 s each on 16 vCPUs (Intel Xeon).", "r²SCAN+rVV10 relaxation, 4 runs (50 atoms): from 27 s (16 k-points, 8 steps) to 35 s (108 k-points, 2 steps) on 16 vCPUs (Intel Xeon), summing to 2.1 min.", "r²SCAN+rVV10 single point with band energies, 2 runs (50 atoms, 24 k-points): 25 s (bands at 45 k-points) and 25 s (bands at 25 k-points) on 16 vCPUs (Intel Xeon).", "Together these used 59 vCPU-minutes."]}}